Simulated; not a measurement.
{"step": "AlCpI* → Al(Cp)* + I*", "abbreviations": {"Cp": "cyclopentadienyl, C5H5"}, "face": "Al₃Ta(110)", "about": "Part of a network of reactions for the thermal atomic layer deposition of Al3Ta on itself. The slab was cut from the crystal at rev-vdW-DF2's lattice (a = 3.846, c = 8.550 Å), and is 8.1 Å thick, with its lowest 57% of atoms held and Al outermost. In rev-vdW-DF2 it had the lowest surface energy of 23 endings of 9 low-index faces that aren't polar, each in its smallest cell, at chemical potentials midway between those of the film's equilibria with its two neighbouring solids. In rev-vdW-DF2's tests of this slab with Cl, CO and an adatom, a finer k-mesh than the energies' moved an energy of adsorption by up to 0.01 eV (0.7%), a wider cell (where the site was the same) by 0.01 eV (0.6%), and more held layers by 0.04 eV (2.3%), where the percentages are of those energies' mean size.", "method": "Plane-wave PAW DFT in our DFT code. rev-vdW-DF2 made the structures and vibrations, from starts that learned potentials proposed, and r²SCAN+rVV10, optB88-vdW and RPBE are single points on those structures. optB88-vdW is close kin to rev-vdW-DF2, so their agreement shows little, and RPBE has no dispersion, so it binds large fragments too weakly. A star marks what is adsorbed. Each fragment is alone in its cell on a clean face, where a film that grows is crowded and rough. Energies are electronic, with no zero-point energy unless they say so. The slab is Al66Ta18, with its lowest 48 atoms held, in a cell of 1.40 nm² by 25 Å, with a dipole correction. Its k-mesh is 2×2 shifted for structures and 3×3 for energies, which are extrapolated from a Gaussian smearing of 0.2 eV. Each energy had a search for lower electronic states. rev-vdW-DF2's also tested for a magnet, and the other methods have spin only where it found one. Wavenumbers are with the slab held still, so by the reduced mass the stretch of a bond to one of its atoms is too low, by up to about half where that atom is much the lighter. Reactants and products are each at their lowest found, and apart, from runs that aren't among those timed here. Atoms count as bonded within 1.22 times the sum of their covalent radii plus 0.1 Å, and hollows of different stacking aren't told apart.", "search": "The learned potential PET-MAD began 18 scans and 40 guesses with the bonds half made, and refined the lowest, which it also tried at 24 other places. Another learned potential climbed from 32 copies of the lowest tops. DFT tried 3 of the lowest paths, and a lower one may exist. Moves between sites and conformers are taken to be faster than the step. One calculator jumped between all these structures, which is the likely cause of any warning on its trajectory's energy.", "known_errors": ["Against 15 barriers of small molecules on Ru, Rh, Ir and NiAl, derived from measurements (three are those of functionals that match molecular beams, one of them RPBE), the mean absolute error was 0.41 eV (46% of the mean size) in rev-vdW-DF2, 0.50 (55%) in r²SCAN+rVV10, 0.35 (39%) in optB88-vdW and 0.16 (18%) in RPBE. On average rev-vdW-DF2 put the 7 from the gas 0.56 eV (77%) too low, the 5 splittings on the surface 0.29 eV (31%) too low and the 3 recombinations 0.28 eV (22%) too high. In rev-vdW-DF2, 29 differences between them of over 0.2 eV (0.87 on average) were 58% off, and 86% had the right sign. So rev-vdW-DF2 missed our pass mark (0.2 eV and 25%, with differences under 50% off and 85% right in sign). RPBE met it. Trends between faces are barely tested. No measured case had a halogen, a precursor or a large ligand, or was on Mo or a silicide.", "In all 26 whole reactions that were checked against tabulated enthalpies (of metal halides, carbonyls and RuO₄), all four methods put the way from the gaseous precursor to the film too far uphill, by a mean 1.6 to 1.9 eV a molecule (47% to 57% of the mean size). Their spread doesn't show this error, and how it's shared among the steps is unknown.", "A random 162 steps were searched again on PET-MAD alone, about three times as hard and from another seed. In rev-vdW-DF2 its top was over 0.1 eV lower (about 14% of a typical barrier) in 24, and that much higher in 11. Only 10 of the lower ones were converged saddles that lead to the products, and those were at most 0.5 eV lower.", "As a test of the program alone, VASP made r²SCAN+rVV10 single points on the same structures for 1099 steps of smaller fragments without spin. Its barriers differed from our DFT code's by a mean 0.004 eV (0.6% of their mean size), and by at most 0.03."], "outcome": "The top is a saddle that was converged on DFT's forces, with a negative curvature along its mode. DFT relaxations from its two sides gave the structures before and after it. Those could stop at 0.05 eV/Å, so either may be a shelf and no true minimum.", "top_above_the_reactants_eV": {"rev-vdW-DF2": 0.27, "r²SCAN+rVV10": 0.26, "optB88-vdW": 0.26, "RPBE": 0.18, "range": "0.09 eV, 37% of their mean size (0.01 eV without RPBE)"}, "reaction_energy_eV": {"rev-vdW-DF2": 0.2, "r²SCAN+rVV10": 0.28, "optB88-vdW": 0.18, "RPBE": 0.14, "range": "0.14 eV, 70% of their mean size (0.10 eV without RPBE)", "signs": "agree"}, "rates": {"about": "By transition-state theory, at kT/h over the highest in free energy of the top and the two sides, with no tunnelling, diffusion or count of equivalent paths. Where two fragments meet, a constant is per site, and is to be multiplied by both coverages. The adsorbate's atoms vibrate harmonically on a rigid slab, with imaginary modes and those under 50 cm⁻¹ raised to that, which understates the entropy of what is loosely bound.", "°C": [200, 300, 400], "forward": {"rev-vdW-DF2_zero_point_change_to_the_top_eV": 0.0, "rev-vdW-DF2_prefactor_over_the_top_at_300_°C_per_s": "6.2e+12", "log10_rate_constant_per_s": {"rev-vdW-DF2": [9.9, 10.5, 10.8], "r²SCAN+rVV10": [10.0, 10.5, 10.8], "optB88-vdW": [10.0, 10.5, 10.9], "RPBE": [10.9, 11.2, 11.5], "range": [1.0, 0.7, 0.7], "range_without_RPBE": [0.1, 0.0, 0.1]}}, "backward": {"rev-vdW-DF2_zero_point_change_to_the_top_eV": 0.0, "rev-vdW-DF2_prefactor_over_the_top_at_300_°C_per_s": "4.3e+12", "log10_rate_constant_per_s": {"rev-vdW-DF2": [11.8, 12.0, 12.1], "r²SCAN+rVV10": [12.8, 12.8, 12.8], "optB88-vdW": [11.7, 11.9, 12.0], "RPBE": [12.1, 12.2, 12.3], "range": [1.1, 0.9, 0.8], "range_without_RPBE": [1.1, 0.9, 0.8]}}}, "in_rev-vdW-DF2": {"apart": {"AlCpI*": "Al to 4 Al and 1 Ta; I to 1 Al", "Al(Cp)*": "Al to 4 Al and 1 Ta", "I*": "I to 2 Al"}, "along_the_path": {"before": {"eV_against_the_top_on_the_structures_mesh": -0.27, "parting_Al1–I12_Å": 2.76, "bonded": "Al to 4 Al and 1 Ta; I to 1 Al"}, "top": {"eV_against_the_top_on_the_structures_mesh": 0.0, "parting_Al1–I12_Å": 3.67, "bonded": "Al to 4 Al and 1 Ta; I to 2 Al"}, "after": {"eV_against_the_top_on_the_structures_mesh": -0.06, "parting_Al1–I12_Å": 4.13, "bonded": "Al to 3 Al and 1 Ta; I to 2 Al"}}, "at_the_top": {"bonds_to_the_slab_Å": {"Al1–Ta(s)": [2.58], "Al1–Al(s)": [2.9, 2.95, 2.97, 3.0], "I12–Al(s)": [2.87, 2.9]}, "own_bonds_Å": {"Al1–C2": 2.43, "Al1–C4": 2.1, "C2–C4": 1.43, "Al1–C6": 2.3, "C4–C6": 1.45, "C6–C8": 1.41, "C2–C10": 1.41, "C8–C10": 1.42}, "bader_charge_e": -0.54, "bader_charges_e": {"Al1": 0.89, "C2": -0.15, "C4": -0.41, "C6": -0.24, "C8": -0.1, "C10": -0.14, "I12": -0.7}, "work_function_eV": {"clean": 4.01, "with_it": 3.84}, "d_band_centre_of_the_bonded_atoms_when_clean_eV": 0.47, "largest_move_of_a_slab_atom_Å": 0.11, "wavenumbers_cm-1": "31i 28 34 58 73 80 97 121 131 157 192 452 591 603 760 762 798 825 830 858 881 984 999 1050 1053 1105 1239 1322 1344 1409 1424 3116 3121 3129 3137 3149", "structure_Å": "Al1 0.00 0.00 1.38; C2 -1.61 0.57 3.11; H3 -2.59 0.09 3.05; C4 -0.38 -0.10 3.44; H5 -0.27 -1.12 3.81; C6 0.67 0.90 3.39; H7 1.72 0.72 3.62; C8 0.07 2.14 3.06; H9 0.60 3.08 2.93; C10 -1.32 1.93 2.89; H11 -2.05 2.70 2.65; I12 2.78 -2.07 2.60; Ta(s) 0.08 -0.03 -1.20; Al(s) 1.45 -2.28 0.07; Al(s) -1.33 2.14 -0.04; Al(s) -1.32 -2.27 0.03; Al(s) 1.49 2.14 -0.04; Al(s) 4.18 -2.21 0.06"}}, "run_times": ["a search for a fragment's poses with the learned potential PET-MAD (96 atoms): 1,332 s on 16 vCPUs (Intel Xeon).", "a search for a step's saddles with the learned potential PET-MAD (96 atoms): 2,429 s on 16 vCPUs (Intel Xeon).", "rev-vdW-DF2 search for a saddle and its ends in our DFT code, with the learned potential PET-MAD choosing the steps, 2 runs (96 atoms): 550 to 3,057 s each on 16 vCPUs (AMD EPYC, Intel Xeon).", "rev-vdW-DF2 relaxation of a slab in our DFT code (84 atoms): 35 s on 16 vCPUs (AMD EPYC).", "rev-vdW-DF2 single point on a slab in our DFT code, with a search for lower electronic states, 3 runs (84 to 96 atoms): 18 to 425 s each on 16 vCPUs (AMD EPYC, Intel Xeon).", "r²SCAN+rVV10 single point on a slab in our DFT code, with a search for lower electronic states, 2 runs (84 to 96 atoms): 126 to 150 s each on 16 vCPUs (AMD EPYC).", "optB88-vdW single point on a slab in our DFT code, with a search for lower electronic states, 2 runs (84 to 96 atoms): 29 to 53 s each on 16 vCPUs (AMD EPYC).", "RPBE single point on a slab in our DFT code, with a search for lower electronic states, 2 runs (84 to 96 atoms): 28 to 44 s each on 16 vCPUs (AMD EPYC).", "searches for saddles and their ends with a learned potential, and not DFT (96 atoms): 30 s on one shared H100.", "rev-vdW-DF2 force constants of an adsorbate by finite differences in our DFT code, 2 runs (96 atoms): 443 to 1,691 s each on 16 vCPUs (AMD EPYC, Intel Xeon)."]}